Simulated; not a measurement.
{"formula": "Mg2SnGeN4", "space_group": "Pmn2_1", "property": "Seebeck coefficient against doping and temperature", "of": {"carriers": "holes"}, "method": {"name": "Boltzmann equation at a constant relaxation time, on r²SCAN's bands with spin–orbit coupling", "program": "The DFT code and BoltzTraP2 26.3.1"}, "notes": ["BoltzTraP2 interpolated the bands from 195 k-points that symmetry leaves distinct, and misses further points near the edges by about 1 meV.", "Each mass is that of one parabolic band with as many holes and the same conductivity or Seebeck coefficient.", "While one sign of carrier conducts, the coefficient depends on how the relaxation time changes with energy, and not on its length. The second set of values has scattering in proportion to the density of states, which in doped crystals missed measurements by more, nearly always falling short, and sometimes had the wrong sign.", "Doping only moves the Fermi level in the static crystal's bands, which is crude at 10²¹ per cm³. Phonon drag and polarons are left out, and whether the crystal can be so doped or so heated isn't calculated.", "The remaining notes are on the crystal's structure and ground state.", "The gap in r²SCAN is typically 20 to 30% too narrow, by our tests."], "caution": "Some of these results are doubtful; see the notes after them.", "structure": {"cell": {"a": 6.532, "b": 5.856, "c": 5.329}, "sites": [["Mg", "4b", 0.249, 0.1658, 0], ["Sn", "2a", 0, 0.3462, 0.4962], ["Ge", "2a", 0, 0.6665, 0.9935], ["N", "2a", 0, 0.364, 0.1066], ["N", "2a", 0, 0.6693, 0.6445], ["N", "4b", 0.2337, 0.824, 0.1063]], "relaxed_in": "r²SCAN", "starting_structure": "a calculated one from the Alexandria database"}, "values": {"net_doping_per_cm3": [1e+18, 1e+19, 1e+20, 1e+21], "seebeck_coefficient_microvolt_per_K": {"300 K": [679, 481, 290, 136], "600 K": [785, 587, 390, 201], "900 K": [827, 628, 430, 234]}, "seebeck_coefficient_with_scattering_by_density_of_states_microvolt_per_K": {"300 K": [591, 394, 204, 74], "600 K": [713, 515, 319, 148], "900 K": [775, 577, 380, 192]}, "seebeck_coefficient_by_axis_microvolt_per_K": {"a": {"300 K": [674, 477, 286, 134], "600 K": [782, 583, 386, 198], "900 K": [820, 622, 424, 227]}, "b": {"300 K": [687, 489, 298, 155], "600 K": [826, 628, 431, 247], "900 K": [893, 695, 497, 304]}, "c": {"300 K": [706, 508, 314, 142], "600 K": [791, 592, 395, 201], "900 K": [837, 639, 441, 246]}}, "conductivity_over_relaxation_time_1e18_per_ohm_m_s": {"300 K": [0.016, 0.16, 1.5, 14], "600 K": [0.013, 0.13, 1.3, 12], "900 K": [0.011, 0.11, 1.1, 11]}, "conductivity_over_relaxation_time_by_axis_1e18_per_ohm_m_s": {"a": {"300 K": [0.04, 0.4, 3.9, 34], "600 K": [0.032, 0.32, 3.2, 30], "900 K": [0.027, 0.27, 2.7, 25]}, "b": {"300 K": [0.0018, 0.018, 0.18, 1.7], "600 K": [0.0018, 0.018, 0.18, 1.8], "900 K": [0.002, 0.02, 0.2, 2.1]}, "c": {"300 K": [0.0057, 0.057, 0.57, 5.9], "600 K": [0.0053, 0.053, 0.53, 5.1], "900 K": [0.0047, 0.047, 0.46, 4.5]}}, "fermi_level_below_the_valence_band_top_eV": {"300 K": [-0.14, -0.08, -0.01, 0.07], "600 K": [-0.34, -0.22, -0.1, 0.03], "900 K": [-0.57, -0.39, -0.21, -0.02]}, "conductivity_mass_in_electron_masses": {"300 K": [1.8, 1.8, 1.8, 2.1], "600 K": [2.2, 2.2, 2.2, 2.3], "900 K": [2.5, 2.5, 2.5, 2.6]}, "seebeck_mass_in_electron_masses": {"300 K": [4.2, 4.2, 4.4, 5.3], "600 K": [4.8, 4.8, 4.8, 4.8], "900 K": [4.4, 4.4, 4.4, 4.3]}, "highest_power_factor_over_relaxation_time_1e10_W_per_m_K2_s": {"300 K": 26, "600 K": 49, "900 K": 59}, "doping_at_that_power_factor_per_cm3": {"300 K": 1e+21, "600 K": 1e+21, "900 K": 1e+21}, "seebeck_coefficient_at_that_power_factor_microvolt_per_K": {"300 K": 136, "600 K": 201, "900 K": 234}, "gap_of_these_bands_eV": 1.95}, "ground_state": {"method": "r²SCAN", "program": "dft", "energy_above_hull_meV_per_atom": 19, "magnetic_order": "none"}, "notes_on_the_results": {"notes": ["The bands have a gap of 1.95 eV, against a gap of 1.95 eV without spin–orbit coupling.", "Within 0.3 eV of their top, the valence bands have maxima at Γ (one valley), at Γ (one valley, shared by 2 bands, 0.05 eV lower) and at Γ (one valley, 0.26 eV lower).", "The values without an axis are for grains of all orientations side by side. It can conduct under 5% as well along b as it does at best, so the coefficient there is of little use.", "The highest power factor is sought among the dopings of 10¹⁷ to 10²¹ per cm³ that give the coefficient the carriers' own sign, and leave the Fermi level within 0.5 eV of the gap. At 300, 600 and 900 K it is still rising at one of those limits."], "on_the_method": {"known_error": "In our only tests with gaps over 1 eV in r²SCAN, on three oxides and TiCoSb, whose gaps reach 2.2 eV, it fell short of all 14 measured coefficients, typically by a third."}}, "run_times": {"this_property": ["r²SCAN+SOC single point with band energies, 4 runs (16 atoms, 48 k-points): from 17 s (bands at 4 k-points) to 59 s (bands at 109 k-points) on 16 vCPUs (AMD EPYC), summing to 2.5 min.", "BoltzTraP2, band interpolation and Boltzmann transport (16 atoms, 18 bands, 195 irreducible k-points): 12 s on 4 vCPUs (AMD EPYC).", "BoltzTraP2, band interpolation and search for valleys (16 atoms, 18 bands, 195 irreducible k-points): 9 s on 4 vCPUs (AMD EPYC).", "Together these used 42 vCPU-minutes."]}}